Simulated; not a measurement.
{"formula": "Ba6Cu11F34", "space_group": "P-1", "property": "magnetic ordering temperature, exchange couplings and magnons", "method": {"name": "r²SCAN+U (U = 3 eV on Cu) fit to collinear orders' energies, with a classical Monte Carlo", "program": "The DFT code and UppASD 6.0.2", "known_error": "Our tests had too few crystals with such spins to give its error."}, "notes": ["The couplings are from the energies of collinear orders, with the relaxed crystal held. 23 runs were made, in cells of up to 102 atoms. The k-meshes have 12 to 18 points.", "The Curie–Weiss temperature is much rougher than an ordering temperature, and can have the wrong sign where couplings compete.", "With the same couplings, quantum spins S would have mean-field and Curie–Weiss temperatures (S + 1)/S times as large as these classical ones.", "With a U the couplings and magnons may still be too strong. Classical spins order too low, which can hide that in the temperature.", "An element's sites are numbered as they come in the structure.", "The remaining notes are on the crystal's structure and ground state.", "In our tests on five chlorides and bromides, the gap in r²SCAN with a U was up to 1.5 eV too narrow. We have tested no fluoride, whose gap may be several eV too narrow.", "r²SCAN+U can choose the wrong magnetic order, or give one to a crystal that really has none."], "caution": "Some of these results are doubtful; see the notes after them.", "structure": {"cell": {"a": 7.455, "b": 9.992, "c": 10.24, "alpha": 83.01, "beta": 73.76, "gamma": 70.32}, "sites": [["Ba", "2i", 0.2058, 0.6368, 0.8495], ["Ba", "2i", 0.3253, 0.3465, 0.5264], ["Ba", "2i", 0.3627, 0.0926, 0.2177], ["Cu", "1a", 0, 0, 0], ["Cu", "2i", 0.1008, 0.7484, 0.5216], ["Cu", "2i", 0.1882, 0.4848, 0.2061], ["Cu", "2i", 0.1869, 0.0096, 0.683], ["Cu", "2i", 0.2639, 0.256, 0.8815], ["Cu", "2i", 0.3004, 0.7451, 0.2222], ["F", "2i", 0.0521, 0.8745, 0.199], ["F", "2i", 0.0543, 0.8713, 0.6711], ["F", "2i", 0.0734, 0.3477, 0.3016], ["F", "2i", 0.0775, 0.397, 0.7937], ["F", "2i", 0.1098, 0.1363, 0.0376], ["F", "2i", 0.1211, 0.6015, 0.403], ["F", "2i", 0.1507, 0.1457, 0.5082], ["F", "2i", 0.1881, 0.3896, 0.0196], ["F", "2i", 0.2427, 0.8967, 0.8807], ["F", "2i", 0.2788, 0.8567, 0.3642], ["F", "2i", 0.3011, 0.6195, 0.0939], ["F", "2i", 0.3272, 0.1364, 0.7311], ["F", "2i", 0.3254, 0.6185, 0.5743], ["F", "2i", 0.4281, 0.358, 0.2366], ["F", "2i", 0.4357, 0.8874, 0.604], ["F", "2i", 0.4593, 0.3826, 0.7458], ["F", "2i", 0.5021, 0.1415, 0.9326]], "relaxed_in": "r²SCAN+U (U = 3 eV on Cu)", "starting_structure": "a measured one from the Crystallography Open Database"}, "values": {"neel_temperature_K": null}, "ground_state": {"method": "r²SCAN+U", "program": "dft", "energy_above_hull_meV_per_atom": 0, "magnetic_order": "antiferromagnetic"}, "notes_on_the_results": {"notes": ["Without a U, this fit gave KCuF₃ five times its measured temperature, so with spins on Cu none of the figures below is given as a value.", "They are fitted to E = −Σ J e·e over pairs of unit vectors, so a positive J favours parallel spins. There are 16 couplings, out to 4.7 Å, which take in those of longer bonds. Of the couplings, 7 are too small to tell from none, and taken as none. The fit misses the energies by 0.16 meV per spin, where those energies span 7.2 meV per spin. So large a misfit could hide weak couplings that matter, so the results are rough. The spins are Cu1 1.0, Cu2 1.0, Cu3 1.0, Cu4 1.0, Cu5 1.0 and Cu6 1.0 μB, by the orders' net moments.", "The chief couplings in meV, each with the first atom's number of such neighbours and how their spins lie: Cu3–Cu6 +1.17 (1 at 3.02 Å, opposed); Cu5–Cu6 −0.48 (1 at 3.12 Å, opposed); Cu2–Cu4 −1.88 (1 at 3.57 Å, opposed); Cu4–Cu6 −4.78 (1 at 3.57 Å, opposed); Cu4–Cu5 −4.08 (1 at 3.65 Å, opposed); Cu3–Cu5 −7.83 (1 at 3.76 Å, opposed), +1.39 (1 at 4.06 Å, parallel); Cu2–Cu3 +1.34 (1 at 4.04 Å, parallel), +1.71 (1 at 4.19 Å, parallel).", "All of one atom's couplings add up to: Cu1 0.00, Cu2 +4.93, Cu3 +11.1, Cu4 +10.7, Cu5 +13.8, Cu6 +4.09 meV. In such a sum each counts as positive where it favours this order. In the model, parallel spins lie 6.5 meV per spin above this order, with the structure held.", "In the model this order is stable against every small turn, so no spiral, canting or other order lies lower.", "In a classical Monte Carlo (UppASD) it orders at 12 K, against 42 K in mean field. The Curie–Weiss temperature is −19 K.", "Magnons, by UppASD's linear spin-wave theory without anisotropy: their band is 24 meV wide, and a softer mode lies below the long waves, so no speed is given for them."]}, "run_times": {"this_property": ["r²SCAN+U single point, 23 runs (spin-polarised): from 34 s (51 atoms, 18 k-points) to 2.2 min (102 atoms, 12 k-points) on 16 vCPUs (AMD EPYC), summing to 24 min.", "UppASD, classical Heisenberg Monte Carlo temperature scan with the model's ground state and spin waves (22 spins and 36 couplings per cell, supercells of some thousands of spins): 15 s on 16 vCPUs (Intel Xeon).", "Together these used 6.5 vCPU-hours."]}}